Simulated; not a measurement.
{"formula": "CdZn4S5", "space_group": "P3m1", "property": "point defect", "of": {"defect": "Cd vacancy", "site": ["Cd", "1a", 0, 0, 0.2094]}, "method": {"name": "HSE06 supercell at one k-point, with the atoms held where r²SCAN left them after a search in PBEsol, and corrected for its size", "program": "VASP 6.6.1, with our DFT code for the band gap and the permittivities, and pydefect 0.10.1 for the correction", "known_error": "This sort of defect wasn't checked systematically, but donors' levels deeper than 0.1 eV were 0.3 eV from measured ones on average, and anion vacancies' 0.5 eV; it binds localised holes less deeply than our study in r²SCAN, by up to 2 eV in the widest gaps."}, "notes": ["Only the nearest neighbours are listed, so longer bonds may be left out.", "The remaining notes are on the crystal's structure and ground state.", "The gap in r²SCAN is typically 20 to 30% too narrow, by our tests."], "caution": "Some of these results are doubtful; see the notes after them.", "values": {"host_band_gap_eV": 2.56, "stable_charges": [2, 0, -1, -2], "further_charges_may_be_stable": true, "transition_levels": [{"charges": "+2/0", "above_valence_band_eV": 0.23, "below_conduction_band_eV": 2.33}, {"charges": "0/-1", "above_valence_band_eV": 0.91, "below_conduction_band_eV": 1.66}, {"charges": "-1/-2", "above_valence_band_eV": 0.91, "below_conduction_band_eV": 1.65}]}, "structure": {"cell": {"a": 3.864, "c": 31.972}, "sites": [["Cd", "1a", 0, 0, 0], ["Cd", "1a", 0, 0, 0.2094], ["Zn", "1a", 0, 0, 0.4092], ["Zn", "1a", 0, 0, 0.6029], ["Zn", "1a", 0, 0, 0.7966], ["Zn", "1b", "1/3", "2/3", 0.1027], ["Zn", "1b", "1/3", "2/3", 0.3123], ["Zn", "1b", "1/3", "2/3", 0.506], ["Zn", "1b", "1/3", "2/3", 0.6998], ["Zn", "1b", "1/3", "2/3", 0.8932], ["S", "1a", 0, 0, 0.0791], ["S", "1a", 0, 0, 0.2885], ["S", "1a", 0, 0, 0.4822], ["S", "1a", 0, 0, 0.676], ["S", "1a", 0, 0, 0.8697], ["S", "1b", "1/3", "2/3", 0.1754], ["S", "1b", "1/3", "2/3", 0.3854], ["S", "1b", "1/3", "2/3", 0.5791], ["S", "1b", "1/3", "2/3", 0.7728], ["S", "1b", "1/3", "2/3", 0.9659]], "relaxed_in": "r²SCAN", "starting_structure": "a calculated one from the Materials Project"}, "ground_state": {"method": "r²SCAN", "program": "our DFT code", "energy_above_hull_meV_per_atom": 23, "magnetic_order": "none"}, "notes_on_the_results": {"notes": ["Charges from +2 to −2 were calculated, in a supercell of 180 atoms whose images lie 11.6 Å apart. There, at one mean-value k-point, away from Γ, VASP relaxed 24 defect structures with PBEsol, and then, with r²SCAN, the best at each charge that the defect held. A relaxation stops, often at its first step in the second functional, once it is predicted to gain under 4 meV more in the first or 8 meV in the second, and that gain is counted. One that runs out of steps may have up to 50 meV left. The size correction (after Kumagai and Oba) uses a static permittivity of 8.5 to 8.8 by axis. Of two sites it is on the one that is lowest at a charge of −2, by 0.31 eV in PBEsol. Its other charges were started only there, and on another site its levels may differ.", "VASP then ran HSE06 on five of the defect's structures and on the perfect cell, with the atoms held. Those are the states that were stable in r²SCAN or might become so, and the hybrid hasn't tested any other charge. The valence-band top is the perfect cell's highest level, moved by r²SCAN's step from its k-point to the true top, and the gap of 2.6 eV is HSE06's by our DFT code.", "As the Fermi level rises through the gap, the defect's charge goes from +2 to 0, then −1, then −2. (+2/0) lies 0.23 eV above the valence-band top and 2.33 eV below the conduction-band bottom. It takes more than one electron at once, and there the charge +1 lies at most 0.23 eV higher (which is what a free hole adds to the charge of 0), so the size of any negative U isn't known. (0/−1) lies 0.91 eV above the valence-band top and 1.66 eV below the conduction-band bottom. (−1/−2) lies 0.91 eV above the valence-band top and 1.65 eV below the conduction-band bottom.", "Counting from the valence-band top, the study from r²SCAN's energies, in the same gap, has (+2/0) at 0.13 eV; (0/−1) unsettled at 0.44 eV; (−1/−2) at 1.13 eV. That study's energy at a charge of −1 isn't plain r²SCAN's, whose self-interaction tends to spread a carrier. The trapped hole's energy is taken from its orbital, as calculated in the same structure without that carrier.", "At a charge of −2, its 4 nearest S (at first 2.48 to 2.53 Å away) move by 0.1 to 0.3 Å inwards. At a charge of −1, with one unpaired electron and 59% of the atoms' spin on two S, its 4 nearest S (at first 2.48 to 2.53 Å away) move about 0.25 Å inwards. At a charge of 0, one S atom nearby moves 1.1 Å towards the site, and then has 1 S at 2.11 Å, 1 Zn at 2.44 Å and 1 Cd at 2.56 Å, while one other S atom moves 0.7 Å. At a charge of +2, one S atom nearby moves 2.0 Å, into the empty site, and then has 2 S at 2.06 Å.", "With self-interaction taken out, the study in r²SCAN traps a hole 1.13 eV from the valence-band top, at a charge of −1. Methods can differ by half an eV or more on such a carrier, even on one structure.", "At a charge of 0 or above, the vacancy's holes can bond the anions around it in many ways. So further starting structures brought those anions together, or moved one towards the empty site. The most promising new structures, if any, were also relaxed in r²SCAN, and count where it finds them clearly lower. A still lower one isn't ruled out. That near the valence-band top, and at so high a charge, (+2/0) may not lie in the gap at all, given the error of the correction for the cell's size.", "The charge −1 is stable by only 0.01 eV, which is within this method's error, so it may not be stable at all. HSE06 often makes so wide a gap too narrow, by a few tenths of an eV or, in the widest, by over 2 eV, so levels may lie further from one edge or both than is given, and one just inside the true gap may be missed."]}, "run_times": {"this_property": ["Our DFT code, r²SCAN single point (20 atoms, 36 k-points): 11 s on 4 vCPUs (Intel Xeon 6975P-C).", "Our DFT code, HSE06 single point (20 atoms, 36 k-points): 73 s on 16 vCPUs (AMD EPYC).", "Our DFT code, r²SCAN single point with band energies (20 atoms, 64 k-points, bands at 4 k-points): 19 s on 4 vCPUs (AMD EPYC).", "Our DFT code, r²SCAN DFPT Γ-point phonons, permittivity and Born charges with their ground state (20 atoms, 49 k-points, further k-points of its own for the field's response): 2.2 min on 16 vCPUs (AMD EPYC).", "pydefect, finite-size charge corrections, 30 runs: 2 to 21 s each on 4 vCPUs, summing to 2.6 min.", "Its runs, timed or not, include those on the perfect crystal, and the semilocal search for the defect's structures."]}}